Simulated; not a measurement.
{"material": "GaN/In₀.₀₆₂₅Al₀.₅Ga₀.₄₃₇₅N on GaN(0001)", "family": "junctions of wurtzite nitrides and oxides", "design": {"substrate": "GaN", "face": "0001", "first": "GaN", "second": "In0.0625Al0.5Ga0.4375N"}, "junction": "GaN/In₀.₀₆₂₅Al₀.₅Ga₀.₄₃₇₅N on GaN(0001)", "substrate": "GaN", "face": "0001", "method": "VASP. Each layer is strained to the substrate's lattice and relaxed in r²SCAN+rVV10. Its band edges are HSE06's, plus the shift that spin–orbit coupling gives the valence edge in r²SCAN. A superlattice of the two, relaxed in r²SCAN, lines them up. An alloy's conduction edge is the centre of its lowest unfolded valley.", "check_against_measurements": {"summary": "Against ten measured wurtzite junctions, all with GaN or ZnO as one side, changes in the barrier for holes were worse than predicting none. That comes from ScAlN on GaN, which missed a second-hand value (Jin et al., 2020, as quoted by Lonergan et al., 2026) by 0.79 eV. Our DFT code gives the same barrier within 0.01, and the cause is unchecked. Scandium was left out of these rules after that was seen. The other nine missed by 0.07 on average, where their measured barriers average only 0.11 and none is over 0.25, so they miss the bar too. Of four barriers for electrons, two came out at about half the measured value, and one at over twice it. Larger barriers are unchecked, and the gaps weren't scored.", "properties": {"barrier for electrons": {"bar": "missed, with only four measured junctions against the six needed, which were 0.18 eV off on barriers that average 0.33", "least_change_taken_as_resolved": "0.35 eV"}, "barrier for holes": {"bar": "missed, with an error in a change of 0.25 eV, or 0.09 without one junction with scandium, where predicting no change has 0.17 and the bar is half of that", "least_change_taken_as_resolved": "0.35 eV"}}, "failed": {"barrier for holes, counting one junction with scandium, which was then left out of the family": "an error in a change of 0.25 eV, against a bar of 0.09 and 0.17 for predicting no change"}}, "limits": "The atoms are at rest and the interfaces abrupt. Each layer is taken as coherent and uniform, whether or not it could be grown so. This method's gaps are mostly too small, by up to about 0.3 eV in cubic III–V compounds, 0.5 in cubic II–VI ones and 0.9 in ZnO, so it can close a narrow gap that is really open. On this polar face the layers' polarisation gives them fields. The barriers are the steps at the interfaces, without those. An alloy's small cell can split its top valence bands without any strain, which lifts its valence edge. The small cell also mixes the valleys, so the conduction edge can lie 0.3 eV above the cell's lowest level, and is then uncertain by about 0.1. The line-up is the mean over two cuts of the alloy's cell, of which the first is shown.", "definition": "A barrier is the step in energy that a carrier meets in passing from the first layer into the second, as the mean of the superlattice's two interfaces. For electrons it is the second layer's conduction edge less the first's, and for holes the first layer's valence edge less the second's.", "barriers_eV": {"HSE06": {"electrons": 0.356, "holes": 0.218}, "HSE06 with spin–orbit coupling": {"electrons": 0.356, "holes": 0.22}}, "alignment_as_calculated": "of type I, with both carriers in the first layer, though its smaller barrier is near enough to zero for the method's error to change the type", "fields_along_0001_in_the_superlattices_layers_MV_per_cm": [-1.2, 2.3], "first_layer": {"material": "GaN", "cell": "four atoms", "unstrained_a_by_Vegards_law_A": 3.182, "mean_strain_in_plane_percent": 0.0, "strain_along_growth_axis_percent": -0.0, "mean_tensile_stress_in_plane_GPa": 0.0, "mean_bond_lengths_A": {"Ga–N": 1.947}, "band_gap_eV": {"HSE06": 3.224, "HSE06 with spin–orbit coupling": 3.223}, "HSE06_valleys_above_conduction_edge_eV": {"Γ": [-0.0], "U": [2.18, 2.18, 2.18], "K": [3.11], "M": [3.15, 3.15, 3.15]}, "r2SCAN_splitting_of_top_two_valence_bands_eV": 0.004, "structure_before_relaxing": {"cell_A": [[3.182, 0.0, 0.0], [-1.591, 2.756, 0.0], [0.0, 0.0, 5.181]], "symbols": ["Ga", "N", "Ga", "N"], "positions_A": [[0.0, 1.837, 1.295], [0.0, 1.837, 3.238], [1.591, 0.919, 3.886], [1.591, 0.919, 0.648]]}, "structure_after_relaxing": {"cell_A": [[3.182, 0.0, 0.0], [-1.591, 2.756, 0.0], [0.0, 0.0, 5.181]], "symbols": ["Ga", "N", "Ga", "N"], "positions_A": [[0.0, 1.837, 1.291], [0.0, 1.837, 3.243], [1.591, 0.919, 3.881], [1.591, 0.919, 0.652]]}}, "second_layer": {"material": "In0.0625Al0.5Ga0.4375N", "cell": "one special quasirandom structure of 32 atoms", "unstrained_a_by_Vegards_law_A": 3.164, "mean_strain_in_plane_percent": 0.57, "strain_along_growth_axis_percent": -0.08, "mean_tensile_stress_in_plane_GPa": 2.8, "mean_bond_lengths_A": {"Al–N": 1.904, "Ga–N": 1.957, "In–N": 2.096}, "band_gap_eV": {"HSE06": 3.799, "HSE06 with spin–orbit coupling": 3.799}, "HSE06_valleys_above_conduction_edge_eV": {"Γ": [0.0], "U": [1.75, 1.73, 1.75], "K": [2.34], "M": [2.5, 2.5, 2.56]}, "r2SCAN_splitting_of_top_two_valence_bands_by_strain_and_the_cells_low_symmetry_eV": 0.095, "structure_before_relaxing": {"cell_A": [[6.364, 0.0, 0.0], [-3.182, 5.511, 0.0], [0.0, 0.0, 10.183]], "symbols": ["Al", "N", "In", "N", "Al", "N", "Ga", "N", "Al", "N", "Ga", "N", "Ga", "N", "Al", "N", "Ga", "N", "Al", "N", "Ga", "N", "Al", "N", "Al", "N", "Ga", "N", "Ga", "N", "Al", "N"], "positions_A": [[0.0, 1.837, 1.273], [0.0, 1.837, 3.182], [1.591, 0.919, 3.819], [1.591, 0.919, 0.636], [0.0, 1.837, 6.365], [0.0, 1.837, 8.274], [1.591, 0.919, 8.91], [1.591, 0.919, 5.728], [-1.591, 4.593, 1.273], [-1.591, 4.593, 3.182], [0.0, 3.674, 3.819], [0.0, 3.674, 0.636], [-1.591, 4.593, 6.365], [-1.591, 4.593, 8.274], [0.0, 3.674, 8.91], [0.0, 3.674, 5.728], [3.182, 1.837, 1.273], [3.182, 1.837, 3.182], [4.773, 0.919, 3.819], [4.773, 0.919, 0.636], [3.182, 1.837, 6.365], [3.182, 1.837, 8.274], [4.773, 0.919, 8.91], [4.773, 0.919, 5.728], [1.591, 4.593, 1.273], [1.591, 4.593, 3.182], [3.182, 3.674, 3.819], [3.182, 3.674, 0.636], [1.591, 4.593, 6.365], [1.591, 4.593, 8.274], [3.182, 3.674, 8.91], [3.182, 3.674, 5.728]]}, "structure_after_relaxing": {"cell_A": [[6.364, 0.0, 0.0], [-3.182, 5.511, 0.0], [0.0, 0.0, 10.21]], "symbols": ["Al", "N", "In", "N", "Al", "N", "Ga", "N", "Al", "N", "Ga", "N", "Ga", "N", "Al", "N", "Ga", "N", "Al", "N", "Ga", "N", "Al", "N", "Al", "N", "Ga", "N", "Ga", "N", "Al", "N"], "positions_A": [[-0.023, 1.848, 1.22], [-0.13, 1.869, 3.097], [1.58, 0.914, 3.825], [1.554, 0.903, 0.69], [-0.019, 1.844, 6.423], [-0.053, 1.868, 8.32], [1.579, 0.926, 8.931], [1.558, 0.937, 5.953], [-1.589, 4.57, 1.203], [-1.587, 4.48, 3.077], [-0.006, 3.664, 3.786], [0.012, 3.675, 0.63], [-1.585, 4.57, 6.432], [-1.591, 4.544, 8.385], [0.006, 3.673, 8.942], [0.002, 3.63, 5.766], [3.205, 1.845, 1.223], [3.309, 1.866, 3.162], [4.783, 0.926, 3.792], [4.811, 0.889, 0.608], [3.21, 1.843, 6.42], [3.224, 1.863, 8.379], [4.777, 0.914, 8.935], [4.817, 0.94, 5.717], [1.588, 4.597, 1.236], [1.588, 4.636, 3.155], [3.188, 3.676, 3.784], [3.169, 3.719, 0.622], [1.591, 4.599, 6.38], [1.588, 4.595, 8.354], [3.172, 3.682, 8.944], [3.186, 3.676, 5.751]]}}, "superlattice_before_relaxing": {"cell_A": [[6.364, 0.0, 0.0], [-3.182, 5.511, 0.0], [0.0, 0.0, 30.857]], "symbols": ["Ga", "N", "Ga", "N", "Ga", "N", "Ga", "N", "Ga", "N", "Ga", "N", "Ga", "N", "Ga", "N", "Ga", "N", "Ga", "N", "Ga", "N", "Ga", "N", "Ga", "N", "Ga", "N", "Ga", "N", "Ga", "N", "Ga", "N", "Ga", "N", "Ga", "N", "Ga", "N", "Ga", "N", "Ga", "N", "Ga", "N", "Ga", "N", "Al", "N", "In", "N", "Al", "N", "Ga", "N", "Al", "N", "Ga", "N", "Ga", "N", "Al", "N", "Ga", "N", "Al", "N", "Ga", "N", "Al", "N", "Al", "N", "Ga", "N", "Ga", "N", "Al", "N", "Al", "N", "In", "N", "Al", "N", "Ga", "N", "Ga", "N", "Al", "N", "Al", "N", "Ga", "N"], "positions_A": [[0.0, 1.837, 1.291], [-0.0, 1.837, 3.243], [1.591, 0.919, 3.881], [1.591, 0.919, 0.652], [0.0, 1.837, 6.471], [-0.0, 1.837, 8.423], [1.591, 0.919, 9.062], [1.591, 0.919, 5.833], [0.0, 1.837, 11.652], [-0.0, 1.837, 13.604], [1.591, 0.919, 14.243], [1.591, 0.919, 11.014], [-1.591, 4.593, 1.291], [-1.591, 4.593, 3.243], [-0.0, 3.674, 3.881], [0.0, 3.674, 0.652], [-1.591, 4.593, 6.471], [-1.591, 4.593, 8.423], [-0.0, 3.674, 9.062], [0.0, 3.674, 5.833], [-1.591, 4.593, 11.652], [-1.591, 4.593, 13.604], [-0.0, 3.674, 14.243], [0.0, 3.674, 11.014], [3.182, 1.837, 1.291], [3.182, 1.837, 3.243], [4.773, 0.919, 3.881], [4.773, 0.919, 0.652], [3.182, 1.837, 6.471], [3.182, 1.837, 8.423], [4.773, 0.919, 9.062], [4.773, 0.919, 5.833], [3.182, 1.837, 11.652], [3.182, 1.837, 13.604], [4.773, 0.919, 14.243], [4.773, 0.919, 11.014], [1.591, 4.593, 1.291], [1.591, 4.593, 3.243], [3.182, 3.674, 3.881], [3.182, 3.674, 0.652], [1.591, 4.593, 6.471], [1.591, 4.593, 8.423], [3.182, 3.674, 9.062], [3.182, 3.674, 5.833], [1.591, 4.593, 11.652], [1.591, 4.593, 13.604], [3.182, 3.674, 14.243], [3.182, 3.674, 11.014], [-0.023, 1.848, 16.762], [-0.13, 1.869, 18.639], [1.58, 0.914, 19.368], [1.554, 0.903, 16.233], [-0.019, 1.844, 21.966], [-0.053, 1.868, 23.862], [1.579, 0.926, 24.474], [1.558, 0.937, 21.495], [-1.589, 4.57, 16.746], [-1.587, 4.48, 18.619], [-0.006, 3.664, 19.329], [0.012, 3.675, 16.173], [-1.585, 4.57, 21.975], [-1.591, 4.544, 23.928], [0.006, 3.673, 24.484], [0.002, 3.63, 21.308], [3.205, 1.845, 16.765], [3.309, 1.866, 18.705], [4.783, 0.926, 19.335], [4.811, 0.889, 16.151], [3.21, 1.843, 21.963], [3.224, 1.863, 23.922], [4.777, 0.914, 24.477], [4.817, 0.94, 21.26], [1.588, 4.597, 16.778], [1.588, 4.636, 18.698], [3.188, 3.676, 19.327], [3.169, 3.719, 16.165], [1.591, 4.599, 21.923], [1.588, 4.595, 23.897], [3.172, 3.682, 24.486], [3.186, 3.676, 21.294], [-0.023, 1.848, 26.972], [-0.13, 1.869, 28.849], [1.58, 0.914, 29.577], [1.554, 0.903, 26.442], [-1.589, 4.57, 26.955], [-1.587, 4.48, 28.829], [-0.006, 3.664, 29.538], [0.012, 3.675, 26.382], [3.205, 1.845, 26.975], [3.309, 1.866, 28.914], [4.783, 0.926, 29.544], [4.811, 0.889, 26.36], [1.588, 4.597, 26.988], [1.588, 4.636, 28.907], [3.188, 3.676, 29.537], [3.169, 3.719, 26.374]]}, "superlattice_after_relaxing": {"cell_A": [[6.364, 0.0, 0.0], [-3.182, 5.511, 0.0], [0.0, 0.0, 30.857]], "symbols": ["Ga", "N", "Ga", "N", "Ga", "N", "Ga", "N", "Ga", "N", "Ga", "N", "Ga", "N", "Ga", "N", "Ga", "N", "Ga", "N", "Ga", "N", "Ga", "N", "Ga", "N", "Ga", "N", "Ga", "N", "Ga", "N", "Ga", "N", "Ga", "N", "Ga", "N", "Ga", "N", "Ga", "N", "Ga", "N", "Ga", "N", "Ga", "N", "Al", "N", "In", "N", "Al", "N", "Ga", "N", "Al", "N", "Ga", "N", "Ga", "N", "Al", "N", "Ga", "N", "Al", "N", "Ga", "N", "Al", "N", "Al", "N", "Ga", "N", "Ga", "N", "Al", "N", "Al", "N", "In", "N", "Al", "N", "Ga", "N", "Ga", "N", "Al", "N", "Al", "N", "Ga", "N"], "positions_A": [[-0.022, 1.843, 1.314], [-0.011, 1.843, 3.264], [1.593, 0.921, 3.868], [1.59, 0.917, 0.811], [0.005, 1.837, 6.473], [0.003, 1.837, 8.426], [1.593, 0.919, 9.06], [1.593, 0.921, 5.829], [0.003, 1.838, 11.645], [0.003, 1.838, 13.599], [1.588, 0.917, 14.247], [1.593, 0.918, 11.014], [-1.589, 4.572, 1.324], [-1.589, 4.582, 3.271], [0.006, 3.677, 3.896], [-0.001, 3.672, 0.634], [-1.59, 4.597, 6.47], [-1.59, 4.595, 8.424], [-0.0, 3.675, 9.057], [0.005, 3.676, 5.846], [-1.589, 4.593, 11.649], [-1.588, 4.593, 13.604], [0.007, 3.675, 14.238], [-0.001, 3.674, 11.01], [3.207, 1.842, 1.306], [3.196, 1.842, 3.258], [4.774, 0.916, 3.899], [4.778, 0.919, 0.582], [3.181, 1.837, 6.473], [3.183, 1.838, 8.426], [4.774, 0.921, 9.06], [4.775, 0.917, 5.848], [3.182, 1.837, 11.652], [3.18, 1.836, 13.609], [4.777, 0.911, 14.225], [4.774, 0.921, 11.014], [1.591, 4.6, 1.27], [1.592, 4.597, 3.235], [3.179, 3.676, 3.893], [3.185, 3.676, 0.641], [1.593, 4.594, 6.482], [1.593, 4.594, 8.432], [3.186, 3.674, 9.06], [3.181, 3.676, 5.844], [1.591, 4.592, 11.636], [1.59, 4.59, 13.585], [3.177, 3.678, 14.233], [3.186, 3.673, 11.013], [-0.019, 1.844, 16.764], [-0.128, 1.866, 18.637], [1.578, 0.914, 19.377], [1.556, 0.899, 16.216], [-0.02, 1.843, 21.965], [-0.055, 1.868, 23.856], [1.577, 0.925, 24.47], [1.557, 0.936, 21.497], [-1.588, 4.573, 16.757], [-1.588, 4.482, 18.624], [-0.005, 3.662, 19.33], [0.01, 3.675, 16.2], [-1.585, 4.568, 21.974], [-1.593, 4.543, 23.921], [0.004, 3.673, 24.48], [0.002, 3.629, 21.305], [3.202, 1.841, 16.772], [3.307, 1.864, 18.708], [4.783, 0.927, 19.336], [4.809, 0.888, 16.172], [3.21, 1.843, 21.962], [3.223, 1.863, 23.916], [4.776, 0.914, 24.473], [4.817, 0.939, 21.256], [1.589, 4.596, 16.786], [1.588, 4.636, 18.7], [3.187, 3.675, 19.332], [3.173, 3.716, 16.186], [1.59, 4.599, 21.921], [1.585, 4.595, 23.89], [3.17, 3.681, 24.48], [3.185, 3.676, 21.293], [-0.027, 1.849, 26.963], [-0.134, 1.871, 28.837], [1.578, 0.913, 29.556], [1.55, 0.903, 26.432], [-1.594, 4.569, 26.944], [-1.593, 4.479, 28.811], [-0.009, 3.669, 29.52], [0.01, 3.675, 26.372], [3.201, 1.847, 26.964], [3.305, 1.87, 28.896], [4.777, 0.926, 29.523], [4.808, 0.889, 26.35], [1.587, 4.597, 26.976], [1.587, 4.636, 28.889], [3.185, 3.677, 29.53], [3.165, 3.719, 26.361]]}, "run_times": ["r²SCAN+rVV10 relaxation of a strained layer in VASP, 2 runs (4 to 32 atoms): 84 to 1,535 s each on 16 vCPUs (AMD EPYC, Intel Xeon).", "r²SCAN and HSE06 levels of a strained layer in VASP, 2 runs (4 to 32 atoms): 319 to 2,217 s each on 16 vCPUs (AMD EPYC).", "r²SCAN levels of a strained layer, without and with spin–orbit coupling, in VASP, 2 runs (4 to 32 atoms): 88 to 650 s each on 16 vCPUs (AMD EPYC, Intel Xeon).", "r²SCAN relaxation of the superlattice in VASP, 2 runs (96 atoms): 1,534 to 2,292 s each on 60 vCPUs (AMD EPYC, Intel Xeon)."]}